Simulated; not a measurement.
{"series": "Ions by the loss of OH2 from MH2(OH2), in the gas", "what_changes": "the central atom, M", "about": "These values are gathered from the members' own records, and the series may have further members that aren't given here. A pair of members is compared in the methods that have both. The methods disagree on it if two put it in opposite orders, each by more than any stated margin, and it's otherwise too close to tell if one is within that margin. Signs are counted likewise. A percentage is null where the mean size is within the margin. Agreement between methods doesn't show that they're right.", "quantities": [{"quantity": "the threshold at 0 K of dissociative ionisation, in eV", "methods_and_checks": ["A threshold is the least energy that an electron has to bring for the parts at rest, with no barrier or resonance calculated, and a negative one means that the step gives out energy. Single points in PySCF, in a triple-zeta basis with diffuse functions (quadruple zeta for CCSD(T)), on ωB97X-D3(BJ) structures, with a shared spin–orbit shift and, unless the value is vertical, zero-point energy. A member may never have been made. Each ion has the lowest form that any start reached. Other isomers weren't searched for, and may lie lower. The check that follows covers only the members that are marked as within it. On 16 measured thresholds of dissociative ionisation (of halomethanes, three hydrides and three carbonyls), ωB97M-V is off by a mean of 0.25 eV (2.1%), which passes the limit of 3% that was set beforehand, as do its trends."], "members": [{"member": "e⁻ + BH2(OH2) → BH2⁺ + H2O + 2 e⁻", "ωB97M-V": 8.74, "PBE0-D3(BJ)": 9.09, "r²SCAN-D4": 9.21, "B2GP-PLYP-D3(BJ)": 8.71, "CCSD(T)": 8.75}, {"member": "e⁻ + AlH2(OH2) → AlH2⁺ + H2O + 2 e⁻", "ωB97M-V": 7.55, "PBE0-D3(BJ)": 7.84, "r²SCAN-D4": 7.95, "B2GP-PLYP-D3(BJ)": 7.64, "CCSD(T)": 7.72}, {"member": "e⁻ + GaH2(OH2) → GaH2⁺ + H2O + 2 e⁻", "ωB97M-V": 7.33, "PBE0-D3(BJ)": 7.42, "r²SCAN-D4": 7.59, "B2GP-PLYP-D3(BJ)": 7.32, "CCSD(T)": 7.37}, {"member": "e⁻ + InH2(OH2) → InH2⁺ + H2O + 2 e⁻", "ωB97M-V": 7.01, "PBE0-D3(BJ)": 7.04, "r²SCAN-D4": 7.18, "B2GP-PLYP-D3(BJ)": 6.98, "CCSD(T)": 7.02}, {"member": "e⁻ + SiH2(OH2) → SiH2⁺ + H2O + 2 e⁻", "ωB97M-V": 9.63, "PBE0-D3(BJ)": 9.58, "r²SCAN-D4": 9.55, "B2GP-PLYP-D3(BJ)": 9.45, "CCSD(T)": 9.63}, {"member": "e⁻ + GeH2(OH2) → GeH2⁺ (as loosely held pieces) + H2O + 2 e⁻", "note": "GeH2⁺ has 2 stretched or broken Ge–H bonds (2.19 Å) and 1 new H–H contact at a bonding distance (0.77 Å). Without the long bonds, its pieces are Ge (Hirshfeld charge +0.82) and H2 (Hirshfeld charge +0.18). So this value isn't comparable with an intact ion's.", "ωB97M-V": 9.22, "PBE0-D3(BJ)": 9.32, "r²SCAN-D4": 9.48, "B2GP-PLYP-D3(BJ)": 9.22, "CCSD(T)": 9.33}, {"member": "e⁻ + SnH2(OH2) → SnH2⁺ (as loosely held pieces) + H2O + 2 e⁻", "note": "SnH2⁺ has 2 stretched or broken Sn–H bonds (2.47 Å) and 1 new H–H contact at a bonding distance (0.76 Å). Without the long bonds, its pieces are Sn (Hirshfeld charge +0.86) and H2 (Hirshfeld charge +0.14). So this value isn't comparable with an intact ion's.", "ωB97M-V": 8.2, "PBE0-D3(BJ)": 8.24, "r²SCAN-D4": 8.36, "B2GP-PLYP-D3(BJ)": 8.08, "CCSD(T)": 8.19}], "agreement": {"margin": 0.05, "all methods": {"on_each_member's_sign": {"agree": 7, "disagree": 0}, "on_each_pair's_order": {"agree": 21, "disagree": 0}}, "PBE0-D3(BJ) against ωB97M-V": {"on_each_member's_sign": {"agree": 7, "disagree": 0}, "on_each_pair's_order": {"agree": 21, "disagree": 0}, "mean_difference": 0.121, "mean_absolute_difference_as_percent_of_the_mean_size": 1.6, "mean_absolute_difference_in_changes_between_members_as_percent_of_their_mean_size": 13.9}, "r²SCAN-D4 against ωB97M-V": {"on_each_member's_sign": {"agree": 7, "disagree": 0}, "on_each_pair's_order": {"agree": 21, "disagree": 0}, "mean_difference": 0.234, "mean_absolute_difference_as_percent_of_the_mean_size": 3.1, "mean_absolute_difference_in_changes_between_members_as_percent_of_their_mean_size": 17.3}, "B2GP-PLYP-D3(BJ) against ωB97M-V": {"on_each_member's_sign": {"agree": 7, "disagree": 0}, "on_each_pair's_order": {"agree": 21, "disagree": 0}, "mean_difference": -0.04, "mean_absolute_difference_as_percent_of_the_mean_size": 0.8, "mean_absolute_difference_in_changes_between_members_as_percent_of_their_mean_size": 8.3}, "CCSD(T) against ωB97M-V": {"on_each_member's_sign": {"agree": 7, "disagree": 0}, "on_each_pair's_order": {"agree": 21, "disagree": 0}, "mean_difference": 0.0471, "mean_absolute_difference_as_percent_of_the_mean_size": 0.6, "mean_absolute_difference_in_changes_between_members_as_percent_of_their_mean_size": 6.2}}}, {"quantity": "the threshold at 0 K of dissociative attachment, with the electron on what remains, in eV", "methods_and_checks": ["A threshold is the least energy that an electron has to bring for the parts at rest, with no barrier or resonance calculated, and a negative one means that the step gives out energy. Single points in PySCF, in a triple-zeta basis with diffuse functions (quadruple zeta for CCSD(T)), on ωB97X-D3(BJ) structures, with a shared spin–orbit shift and, unless the value is vertical, zero-point energy. A member may never have been made. Each ion has the lowest form that any start reached. Other isomers weren't searched for, and may lie lower. Thresholds of attachment aren't checked against measurements."], "members": [{"member": "e⁻ + BH2(OH2) → BH2⁻ + H2O", "note": "The singlet of BH2⁻ lies too close to its triplet to be sure of its spin.", "ωB97M-V": 0.31, "PBE0-D3(BJ)": 0.26, "r²SCAN-D4": 0.18, "B2GP-PLYP-D3(BJ)": 0.36, "CCSD(T)": 0.28}, {"member": "e⁻ + AlH2(OH2) → AlH2⁻ + H2O", "ωB97M-V": -0.52, "PBE0-D3(BJ)": -0.37, "r²SCAN-D4": -0.27, "B2GP-PLYP-D3(BJ)": -0.34, "CCSD(T)": -0.5}, {"member": "e⁻ + GaH2(OH2) → GaH2⁻ + H2O", "ωB97M-V": -0.81, "PBE0-D3(BJ)": -0.74, "r²SCAN-D4": -0.67, "B2GP-PLYP-D3(BJ)": -0.71, "CCSD(T)": -0.82}, {"member": "e⁻ + InH2(OH2) → InH2⁻ + H2O", "ωB97M-V": -1.01, "PBE0-D3(BJ)": -0.98, "r²SCAN-D4": -0.92, "B2GP-PLYP-D3(BJ)": -0.99, "CCSD(T)": -1.07}, {"member": "e⁻ + SiH2(OH2) → SiH2⁻ + H2O", "ωB97M-V": -0.39, "PBE0-D3(BJ)": -0.6, "r²SCAN-D4": -0.7, "B2GP-PLYP-D3(BJ)": -0.47, "CCSD(T)": -0.54}, {"member": "e⁻ + GeH2(OH2) → GeH2⁻ + H2O", "ωB97M-V": -0.53, "PBE0-D3(BJ)": -0.64, "r²SCAN-D4": -0.72, "B2GP-PLYP-D3(BJ)": -0.55, "CCSD(T)": -0.62}, {"member": "e⁻ + SnH2(OH2) → SnH2⁻ + H2O", "ωB97M-V": -0.65, "PBE0-D3(BJ)": -0.74, "r²SCAN-D4": -0.8, "B2GP-PLYP-D3(BJ)": -0.65, "CCSD(T)": -0.72}], "agreement": {"margin": 0.05, "all methods": {"on_each_member's_sign": {"agree": 7, "disagree": 0}, "on_each_pair's_order": {"agree": 15, "disagree": 2, "too_close_to_tell": 4}}, "PBE0-D3(BJ) against ωB97M-V": {"on_each_member's_sign": {"agree": 7, "disagree": 0}, "on_each_pair's_order": {"agree": 17, "disagree": 1, "too_close_to_tell": 3}, "mean_difference": -0.03, "mean_absolute_difference_as_percent_of_the_mean_size": 16.8, "mean_absolute_difference_in_changes_between_members_as_percent_of_their_mean_size": 31.6}, "r²SCAN-D4 against ωB97M-V": {"on_each_member's_sign": {"agree": 7, "disagree": 0}, "on_each_pair's_order": {"agree": 15, "disagree": 2, "too_close_to_tell": 4}, "mean_difference": -0.0429, "mean_absolute_difference_as_percent_of_the_mean_size": 29.9, "mean_absolute_difference_in_changes_between_members_as_percent_of_their_mean_size": 52.3}, "B2GP-PLYP-D3(BJ) against ωB97M-V": {"on_each_member's_sign": {"agree": 7, "disagree": 0}, "on_each_pair's_order": {"agree": 19, "disagree": 1, "too_close_to_tell": 1}, "mean_difference": 0.0357, "mean_absolute_difference_as_percent_of_the_mean_size": 10.7, "mean_absolute_difference_in_changes_between_members_as_percent_of_their_mean_size": 21.7}, "CCSD(T) against ωB97M-V": {"on_each_member's_sign": {"agree": 7, "disagree": 0}, "on_each_pair's_order": {"agree": 19, "disagree": 0, "too_close_to_tell": 2}, "mean_difference": -0.0557, "mean_absolute_difference_as_percent_of_the_mean_size": 10.2, "mean_absolute_difference_in_changes_between_members_as_percent_of_their_mean_size": 14.4}}}]}